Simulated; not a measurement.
{"formula": "AmBr2F", "space_group": "Cm", "property": "relaxed structure and formation energy", "method": {"name": "r²SCAN+rVV10", "program": "dft", "known_error": "On compounds of Pa to Cm in our tests, with or without rVV10, it missed over 50 measured formation enthalpies by 0.07 to 0.08 eV per atom and 147 volumes by 2.2% on average."}, "notes": ["DFT took every step of the relaxation. No distortion of lower symmetry was looked for, except any that an order of spins or orbitals brings, so the crystal may be unstable against one.", "The values with spin–orbit coupling rest on a further run, with no atom moved and the spins started along c. All the others leave it out. With Pa to Cm we haven't tested the coupling's effect on the formation energy against measurement, and it can differ much between functionals and between programs.", "The hull is built from a list of measured and predicted phases of these elements, in the same method. Most of those were relaxed by a learned potential and then loosely by DFT, which in a few left the potential's cell as it was.", "In our tests the cohesive energies of Th to Cm missed by up to 1 eV per atom.", "The density takes Am's mass number as 243.", "A label such as Br1 counts that element's sites, in the structure's order.", "Nearly all the compounds of Am from which the hull is built are copies of like elements' compounds, so a missing competing phase is likelier than usual.", "A partly filled 5f shell has several states in r²SCAN, and a calculation can end in one that is up to 0.1 eV per atom above the lowest, with another gap and another ranking of the magnetic orders. In our tests against measurement, r²SCAN bound trivalent americium too weakly, by about 0.8 eV for each Am atom, and tetravalent by 0.4. So it can make americium divalent where it really isn't.", "The moments on americium are the spins alone, without the orbital moment. In trivalent americium, the usual kind, the orbital moment cancels the spin, so americium may really have no moment.", "Americium has no stable isotope, so this crystal is radioactive.", "With spin–orbit coupling a gap in r²SCAN+rVV10 is usually too narrow, so it needn't be nearer the real one than the gap without.", "r²SCAN+rVV10 can choose the wrong magnetic order, or give one to a crystal that really has none."], "values": {"formation_energy_eV_per_atom": -2.598, "energy_above_hull_meV_per_atom": 0, "cohesive_energy_eV_per_atom": 4.22, "band_gap_eV": 0.53, "gap_is_direct": true, "least_direct_gap_eV": 0.53, "density_g_per_cm3": 6.93, "volume_Å3_per_atom": 25.27, "magnetic_order": "antiferromagnetic", "kind_of_order_is_decided_in_this_method": true, "net_moment_μB_per_formula_unit": 0.0, "formation_energy_with_spin_orbit_eV_per_atom": -2.633, "band_gap_with_spin_orbit_eV": 0.4, "dimensions_of_bonding": 2, "is_polar": true, "nearest_neighbours_Å": {"Am–F": 2.35, "Br–F": 3.05}, "neighbours": {"Am": "3 F (2 at 2.35 and 1 at 2.40 Å) and 6 Br at 3.06 Å", "Br1": "3 F (2 at 3.05 and 1 at 3.06 Å) and 3 Am at 3.06 Å", "Br2": "3 F (2 at 3.05 and 1 at 3.06 Å) and 3 Am at 3.06 Å", "F": "3 Am (2 at 2.35 and 1 at 2.40 Å)"}, "lowest_mixture_of_other_formulas": [{"formula": "AmBr3", "space_group": "Cmcm", "share_of_atoms": 0.667, "formation_energy_eV_per_atom": -1.842, "structure_is_by_analogy": true}, {"formula": "AmF3", "space_group": "P6_3cm", "share_of_atoms": 0.333, "formation_energy_eV_per_atom": -4.092, "structure_is_by_analogy": true}], "energy_above_that_mixture_meV_per_atom": -6}, "structure": {"cell": {"a": 7.143, "b": 4.074, "c": 7.334, "beta": 108.74}, "sites": [["Am", "2a", 0, 0, 0], ["Br", "2a", 0.2398, 0, 0.7216], ["Br", "2a", 0.4235, 0, 0.2785], ["F", "2a", 0.6642, 0, 0.9999]], "relaxed_in": "r²SCAN+rVV10", "before_relaxation": {"source": "a guess, made by putting other elements into another crystal's structure, with its cell estimated from like compounds, by learned potentials and a fit to DFT's volumes", "space_group": "Cm", "cell": {"a": 7.014, "b": 4.05, "c": 7.862, "beta": 106.59}, "sites": [["Am", "2a", 0, 0, 0], ["Br", "2a", 0.2516, 0, 0.7441], ["Br", "2a", 0.4152, 0, 0.2559], ["F", "2a", 0.6667, 0, 1]]}}, "notes_on_the_results": {"notes": ["The crystal's structure is within 0.1 Å of space group R3m.", "Through its 6 Br and 3 F, Am shares faces with 6 Am.", "The strongest bonds, judged by their lengths, form layers, and the shortest contact between those is Br–Br at 3.88 Å.", "The formation energy is relative to double hcp Am (antiferromagnetic in r²SCAN+rVV10, unlike the real metal), solid Br₂ and F₂ molecules.", "No other structure of this formula was found to lie lower.", "Its gap is called direct or indirect in the zone of the magnetic cell, which is 4 times as large as the crystal's primitive cell and folds its bands. r²SCAN puts the filled 5f levels of americium too high and the empty ones too low, so the real gap may be much wider than r²SCAN's, as it was by 1.5 to 2 eV in our tests of three dioxides.", "Spin–orbit coupling changes the gap by at most a third, and on average narrows the direct gaps by under a third of the least one, so the bands are taken not to be inverted by it."]}, "run_times": {"relaxation_and_ground_state": ["r²SCAN+rVV10 single point, 18 runs (spin-polarised): from 20 s (8 atoms, 54 k-points, light settings) to 2.9 min (4 atoms, 480 k-points) on 4 vCPUs (Intel Xeon), summing to 15 min.", "r²SCAN+rVV10 single point, 7 runs (spin-polarised, light settings): from 8 s (8 atoms, 72 k-points) to 47 s (16 atoms, 36 k-points) on 16 vCPUs, summing to 2.4 min.", "r²SCAN+rVV10 relaxation, 10 runs (spin-polarised): from 33 s (8 atoms, 96 k-points, 2 steps) to 5.1 min (16 atoms, 49 k-points, 11 steps) on 16 vCPUs, summing to 19 min.", "r²SCAN+rVV10 single point with band energies, 3 runs (16 atoms, spin-polarised): from 30 s (36 k-points, bands at 10 k-points) to 3.6 min (120 k-points, bands at 112 k-points) on 16 vCPUs, summing to 4.9 min.", "r²SCAN+rVV10+SOC single point with band energies, 2 runs (16 atoms, 36 k-points): 4.7 min (bands at 10 k-points) and 23 min (with a search for the band edges over many further k-points) on 16 vCPUs.", "Together these used 15 vCPU-hours."]}}